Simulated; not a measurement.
{"formula": "Ba6ZrO8", "space_group": "Fm-3m", "property": "effective masses", "method": {"name": "r²SCAN without spin–orbit coupling or phonons, as the bare bands' conductivity masses, averaged over each edge's carriers at 300 K", "program": "The DFT code and BoltzTraP2 26.3.1", "known_error": "In our tests against HSE06 with spin–orbit coupling, r²SCAN's mean masses were 8% off for the electrons of 12 semiconductors and 13% off for the holes of nine, which were mostly too light."}, "notes": ["The distance to the next band is the least at one k-point, among the states within 0.1 eV of the edge.", "The remaining notes are on the crystal's structure and ground state.", "The gap in r²SCAN is typically 20 to 30% too narrow, by our tests."], "values": {"electron_mass_mₑ": 0.73, "electron_density_of_states_mass_mₑ": 0.7, "effective_density_of_conduction_states_at_300_K_per_cm3": 1.5e+19, "conduction_bottom_at": "Γ", "distance_to_the_next_conduction_band_eV": 0.1, "hole_mass_mₑ": 1.6, "hole_density_of_states_mass_mₑ": 4.8, "effective_density_of_valence_states_at_300_K_per_cm3": 2.6e+20, "valence_top_at": "Γ", "distance_to_the_next_valence_band_eV": 0.0}, "structure": {"cell": {"a": 10.775}, "sites": [["Ba", "24d", 0, 0.25, 0.25], ["Zr", "4a", 0, 0, 0], ["O", "8c", 0.25, 0.25, 0.25], ["O", "24e", 0.2005, 0, 0]], "relaxed_in": "r²SCAN", "starting_structure": "a calculated one from the Materials Project"}, "ground_state": {"method": "r²SCAN", "program": "dft", "energy_above_hull_meV_per_atom": 57, "magnetic_order": "none"}, "notes_on_the_results": {"notes": ["Three bands meet at the valence top."]}, "run_times": {"this_property": ["r²SCAN single point with band energies, 3 runs (15 atoms, 3×3×3 k-mesh): from 8 s (bands at 1 k-point) to 11 s (bands at 31 k-points) on 4 vCPUs, summing to 30 s.", "r²SCAN single point with band energies, 4 runs (15 atoms, 3×3×3 k-mesh): from 7 s (bands at 84 k-points) to 15 s (bands at 320 k-points) on 16 vCPUs (AMD EPYC), summing to 50 s.", "BoltzTraP2, band interpolation and Boltzmann transport (15 atoms, 13 bands, 314 irreducible k-points): 12 s on 4 vCPUs (Intel Xeon).", "Together these used 16 vCPU-minutes."]}}